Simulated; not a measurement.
{"formula": "Na3Ag4F8", "space_group": "C2/m", "property": "band gap", "method": {"name": "HSE06, without phonons or spin–orbit coupling", "program": "dft", "known_error": "In our tests HSE06 left no gap in two magnets that are measured to have one of about 1 eV or more."}, "notes": ["The calculation keeps the crystal's symmetry, so it could miss a gap that needs orbitals or charges to order, or atoms to pair.", "The remaining notes are on the crystal's structure and ground state.", "Without a U, r²SCAN can turn an insulating oxide or halide with moments into a metal.", "r²SCAN can give a metal moments that are too large, or that the real one lacks, and can choose the wrong order."], "caution": "Some of these results are doubtful; see the notes after them.", "values": {"band_gap_eV": 0.0, "sizes_of_the_largest_moments_within_atomic_spheres_μB": {"Ag": 0.5}}, "structure": {"cell": {"a": 9.24, "b": 9.705, "c": 6.634, "beta": 133.64}, "sites": [["Na", "2a", 0, 0, 0], ["Na", "4e", 0.25, 0.25, 0], ["Ag", "2b", 0, 0.5, 0], ["Ag", "2c", 0, 0, 0.5], ["Ag", "4f", 0.25, 0.25, 0.5], ["F", "4g", 0, 0.236, 0], ["F", "4h", 0, 0.2551, 0.5], ["F", "4i", 0.228, 0, 0.4738], ["F", "4i", 0.2288, 0, 0.9618]], "relaxed_in": "r²SCAN", "starting_structure": "a calculated one from the Alexandria database"}, "ground_state": {"method": "r²SCAN", "program": "dft", "energy_above_hull_meV_per_atom": 48, "band_gap_eV": 0.0, "magnetic_order": "ferromagnetic", "kind_of_order_is_decided_in_this_method": false}, "notes_on_the_results": {"notes": ["It isn't counted as a half-metal in HSE06: the majority spin has a gap of 2.29 eV, but the Fermi level lies at or beyond its lower edge.", "HSE06's run for the gap ends with other moments than the ground state's: the net moment per formula unit goes from 0.56 to 0.87 μB.", "The remaining notes are on the crystal's structure and ground state.", "The magnetic order is undecided, since the lowest states are too close to rank with confidence."]}, "run_times": {"this_property": ["HSE06 single point with band energies, 2 runs (15 atoms, 4×4×4 k-mesh, bands at 3 k-points, spin-polarised): 69 s to 2.0 min each on 16 vCPUs (AMD EPYC).", "PBEsol+U single point, 2 runs (15 atoms, 16 k-points, spin-polarised): 6 to 10 s each on 4 vCPUs.", "PBEsol+U search for the lowest filling of the orbitals (15 atoms, 16 k-points, spin-polarised, light settings): 5 s on 4 vCPUs (AMD EPYC 9R45).", "Together these used 52 vCPU-minutes."]}}